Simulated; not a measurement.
{"formula": "Mg5SeS4", "space_group": "I4/mmm", "property": "large polarons", "method": {"name": "r²SCAN, by Fröhlich's model and Feynman's solution of it, from the band masses, the Born charges and the vibrations at Γ", "program": "dft", "known_error": "In our tests on six simple semiconductors and halides, the electrons' coupling lay within 20% of the value that follows from measurements in five (listed by Devreese, arXiv:cond-mat/0004497) and was half of it in CuCl (whose measured phonon we took from memory), and holes, edges of d or f bands and compounds of Pb, Bi or Po weren't tested."}, "notes": ["Spin–orbit coupling is left out. Where an edge is made of the levels of Se, other than s levels, it can change that carrier's mass severalfold, and the other values change with the mass.", "Masses are in electron masses, at the polar phonons' energy from each band edge, and α is the Fröhlich coupling. The model leaves out short-range forces, which can trap a carrier whatever its α.", "Here k is in the reciprocal vectors of the cell that is given.", "The remaining notes are on the crystal's structure and ground state.", "The gap in r²SCAN is typically 20 to 30% too narrow, by our tests."], "caution": "Some of these results are doubtful; see the notes after them.", "values": {"electron_frohlich_coupling": null, "electron_polaron_binding_meV": null, "electron_polaron_mass_m_e": null, "hole_frohlich_coupling": 2.53, "hole_polaron_binding_meV": 123, "hole_polaron_mass_m_e": null, "mean_longitudinal_polar_phonon_meV": 47}, "structure": {"cell": {"a": 3.722, "c": 26.274}, "sites": [["Mg", "2a", 0, 0, 0], ["Mg", "4e", 0, 0, 0.2003], ["Mg", "4e", 0, 0, 0.3964], ["Se", "2b", 0, 0, 0.5], ["S", "4e", 0, 0, 0.1018], ["S", "4e", 0, 0, 0.2989]], "relaxed_in": "r²SCAN", "starting_structure": "a calculated one from the Alexandria database"}, "ground_state": {"method": "r²SCAN", "program": "dft", "energy_above_hull_meV_per_atom": 13, "magnetic_order": "none"}, "notes_on_the_results": {"notes": ["ε∞ is 5.06 and ε₀ is 15.8, and 1/ε∞ − 1/ε₀, as a mean over directions, is 0.134. The longitudinal polar modes that screen most lie at about 49 meV.", "Electrons, at the zone-boundary point k = (0.5, 0.5, 0): the conductivity mass is 0.35, and α uses ⟨√m⟩² = 0.36. Summed over the polar modes, α is 1.37, and with a mean phonon of 47 meV the length √(ħ/2mω) is 15.0 Å. The polaron is bound by 65.6 meV, and its mass is 0.46. None of these numbers for the electrons counts as a value, since in r²SCAN another valley at the zone-boundary point k = (0, 0, 1), or a flat stretch of the band, lies within 0.05 eV of their edge, and the model leaves that out.", "Holes, at Γ: the conductivity mass is 1.1, and α uses ⟨√m⟩² = 1.2, over 3 bands. Summed over the polar modes, α is 2.53, and with a mean phonon of 47 meV the length √(ħ/2mω) is 8.2 Å. The polaron is bound by 123 meV, and its mass is 1.8. The bands' mixing, which is left out, would make the polaron heavier. By direction and band, the masses run from about 0.27 to 5.7 or more, so one mass stands for them only roughly. The conductivity mass and the polaron's mass are unsure, since they depend on how the band is interpolated and averaged between the calculated directions. The band is no ellipsoid, and by a rough estimate its warping could change the polaron's mass by over a fifth. So the polaron's mass counts as no value.", "Each band within 0.12 eV of an edge is calculated out to 0.4 Å⁻¹ from it, and interpolated smoothly between the calculated directions. The conductivity mass is from the carriers' mean squared speed in those bands, by Boltzmann's weights. Their kT is set to two fifths of the phonons' energy, so that a parabolic band's current would be carried at that energy.", "For the coupling and the range of masses, a band is taken as a parabola in each direction, which understates α and the polaron's mass where it flattens further out. Where it doesn't reach the phonons' energy, the parabola is fitted where it comes nearest to that, and is rough. In the coupling, a split-off band counts by its Boltzmann factor at 300 K, or is left out if it's over 0.04 eV away and flat in some direction. A polaron's mass is the conductivity mass times the factor that Feynman's whole solution gives for the ellipsoid that best fits its band."]}, "run_times": {"this_property": ["r²SCAN DFPT Γ-point phonons, permittivity and Born charges with their ground state (10 atoms, 49 k-points, 49-point k-mesh for the density and further k-points of its own for the field's response): 23 s on 16 vCPUs (Intel Xeon).", "r²SCAN single point with band energies, 4 runs (10 atoms, 49 k-points): from 5 s (bands at 3 k-points) to 9 s (bands at 49 k-points) on 4 vCPUs (AMD EPYC), summing to 29 s.", "Together these used 8.1 vCPU-minutes."]}}